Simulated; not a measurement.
{"formula": "BiMgCo3O8", "space_group": "R-3m", "property": "electric field gradients and quadrupole couplings", "method": {"name": "r²SCAN+U (U = 2.3 eV on Co)", "program": "dft", "known_error": "In our tests on 74 crystals, none a known magnet or with a U, 83 quadrupole couplings lay typically 10% from the measured ones, but small ones can be far off, and in four salts with nearly degenerate d orbitals Fe's Mössbauer splittings were mostly 1.6 to 3 times too large."}, "notes": ["The gradients are for atoms at rest. Vzz is the tensor's principal value of largest size. A coupling is the size of eQVzz/h, for the isotope's tabulated quadrupole moment Q (Stone, IAEA, INDC(NDS)-0833, 2021, and for Bi arXiv:2503.19488). A site's number counts its element's sites in the structure's order. The gradients are calculated with harder PAW data than usual, which can change the gradients at elements other than Bi by about a tenth.", "Spin–orbit coupling is left out, which can move the gradients at and beside Bi. In our tests it moved some heavy elements' by next to nothing, and Bi's in Bi₂Se₃ by over half.", "The remaining notes are on the crystal's structure and ground state.", "In a compound of low-spin Fe, Co or Ni without moments, the gap in r²SCAN+U can be too wide as well as too narrow."], "caution": "Some of these results are doubtful; see the notes after them.", "structure": {"cell": {"a": 5.706, "c": 15.498}, "sites": [["Bi", "3a", 0, 0, 0], ["Mg", "3b", 0, 0, 0.5], ["Co", "9d", 0.5, 0, 0.5], ["O", "6c", 0, 0, 0.229], ["O", "18h", 0.1552, 0.8448, 0.0993]], "relaxed_in": "r²SCAN+U (U = 2.3 eV on Co)", "starting_structure": "a calculated one from the Materials Project"}, "values": {"sites": {"Bi": {"Vzz_1e21_V_per_m2": -36.9, "asymmetry": 0.0, "Vzz_axis": "along c", "isotope": "209Bi", "quadrupole_coupling_size_MHz": 376, "highest_NQR_line_MHz": 62.7}, "Mg": {"Vzz_1e21_V_per_m2": 0.077, "asymmetry": 0.0, "isotope": "25Mg", "quadrupole_coupling_size_MHz": 0.371, "highest_NQR_line_MHz": 0.111}, "Co": {"Vzz_1e21_V_per_m2": -8.65, "asymmetry": 0.02, "isotope": "59Co", "quadrupole_coupling_size_MHz": 87.9, "highest_NQR_line_MHz": 18.8}, "O1": {"Vzz_1e21_V_per_m2": -4.67, "asymmetry": 0.0, "isotope": "17O", "quadrupole_coupling_size_MHz": 2.89, "highest_NQR_line_MHz": 0.868}, "O2": {"Vzz_1e21_V_per_m2": -6.13, "asymmetry": 1.0, "isotope": "17O", "quadrupole_coupling_size_MHz": 3.8, "highest_NQR_line_MHz": 1.0}}}, "ground_state": {"method": "r²SCAN+U", "program": "dft", "energy_above_hull_meV_per_atom": 86, "magnetic_order": "none"}, "notes_on_the_results": {"notes": ["By Löwdin's projections, Bi's p orbital along the axis of Vzz holds 0.57 electrons, and the two across it 0.48 each on average. These counts move charge from anions to cations, so they compare only between sites with like neighbours, and to about 0.03 electron. In our tests an imbalance of under 0.2 electron followed the gradient poorly.", "Where the asymmetry is near 1, Vzz's sign and axis say little.", "The remaining notes are on the crystal's structure and ground state.", "Learned potentials relaxed some other structures of this formula and put them higher, and DFT didn't calculate them, so one may still be lower."]}, "run_times": {"this_property": ["r²SCAN+U single point with electric field gradients (13 atoms, 320 k-points, 800 eV cutoff): 30 s on 4 vCPUs (AMD EPYC).", "r²SCAN+U single point (13 atoms, 320 k-points): 19 s on 4 vCPUs (AMD EPYC).", "Together these used 3.3 vCPU-minutes."]}}